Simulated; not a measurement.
{"formula": "Sc2Cu3Al", "space_group": "P6_3/mmc", "property": "plasma frequency and Fermi velocity", "method": {"name": "r²SCAN", "program": "The DFT code and BoltzTraP2 26.3.1", "known_error": "In our tests on 28 metals, its plasma frequencies missed the measured ones by 13% in the median and were mostly too high, most of all in the magnets Fe and FeSn, at 1.7 and 2.6 times the measured."}, "notes": ["BoltzTraP2 interpolated the bands from 585 irreducible k-points. The sums over the Fermi surface are at 300 K, without spin–orbit coupling. The plasma frequency is Drude's, unscreened. All electrons are taken to have one mean free path λ, which isn't calculated. Correlations that make electrons heavier are left out."], "structure": {"cell": {"a": 5.145, "c": 8.072}, "sites": [["Sc", "4f", "1/3", "2/3", 0.0558], ["Cu", "6h", 0.8298, 0.6596, 0.25], ["Al", "2a", 0, 0, 0]], "relaxed_in": "r²SCAN", "starting_structure": "a calculated one from the Alexandria database"}, "values": {"plasma_frequency_eV": 3.98, "rms_fermi_velocity_1e5_m_per_s": 3.89, "resistivity_times_mean_free_path_1e-16_ohm_m2": 12.6, "lowest_plasma_frequency_eV": 3.78, "highest_plasma_frequency_eV": 4.36, "resistivity_times_mean_free_path_along_best_axis_1e-16_ohm_m2": 10.4, "resistivity_times_mean_free_path_along_worst_axis_1e-16_ohm_m2": 14.1}, "ground_state": {"method": "r²SCAN", "program": "dft", "energy_above_hull_meV_per_atom": 2, "magnetic_order": "none"}, "notes_on_the_results": {"notes": ["The plasma frequency is 3.78 eV in the ab plane and 4.36 along c, with a root mean square of 3.98. On their own k-mesh, these sums have 0.62 states per eV and atom at the Fermi level.", "The resistivity times λ is 14.1 × 10⁻¹⁶ Ω m² in the ab plane and 10.4 along c, with a harmonic mean of 12.6."]}, "run_times": {"this_property": ["r²SCAN single point with band energies (12 atoms, 320 k-points, bands at 48 k-points): 9 s on 4 vCPUs (AMD EPYC).", "r²SCAN single point with band energies, 6 runs (12 atoms, 320 k-points): from 8 s (bands at 105 k-points) to 20 s (bands at 320 k-points) on 16 vCPUs (AMD EPYC), summing to 87 s.", "BoltzTraP2, band interpolation and Boltzmann transport, 4 runs (12 atoms, 9 bands): from 3 s (48 irreducible k-points) to 7 s (585 irreducible k-points) on 4 vCPUs (AMD EPYC), summing to 19 s.", "Together these used 25 vCPU-minutes."]}}